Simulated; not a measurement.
{"material": "amorphous SiO₂/largely crystalline HfO₂ with an oxide layer of 75% Al and 25% Sr", "family": "dipole layers between amorphous silica and largely crystalline hafnia", "design": {"dopant": "Al", "codopant": "Sr", "share": 25}, "added_cations_1e14_per_cm2": {"Al": 5.44, "Sr": 1.81}, "method": "Learned potentials made this structure. NEP89 quenched the two films, and PET-MAD relaxed them, and then, with every mass set to 25 u, melted the middle of the stack at 5000 K, held it at 3200 K for 4.5 ps, cooled it to 1400 K in 9 ps and then to 100 K, and relaxed it. r²SCAN at 500 eV (PAW, Γ point, dipole correction) then relaxed it for up to 12 steps, towards 0.12 eV/Å. Atoms tagged 0 stayed where the potentials put them, and those tagged 2 moved as one body. The undoped stacks' and crystalline oxides' values were calculated beforehand in the DFT code, with the same PAW files. A threshold shift is the vacuum step of a blank, which is the same stack with a layer of HfO₂, less this stack's.", "check_against_measurements": "This method missed its check: for six elements, differences between mean shifts were 0.32 V off, where 0.25 was allowed and predicting no change gives 0.44. That supports a large change's direction, and not its size. The other quantities are unchecked. Measured with Al alone, in other stacks: +40 mV for each 10¹⁴/cm² (Suarez-Segovia et al., IEEE Electron Device Letters), and +0.12 V for 0.56 nm of its oxide (Zheng et al., IEEE Transactions on Electron Devices, 2022). Measured with Sr alone, in other stacks: the most negative of five caps of unknown dose (Kirsch et al., Applied Physics Letters, 2008), whose shifts were 0.25 to 0.6 V in size (Sivasubramani et al., VLSI Symposium 2007).", "limits": "There is no silicon channel, gate metal or fixed charge, and the layer was put at the interface by hand. The potentials have no explicit long-range electrostatics. PET-MAD's energies favour large dipoles more than r²SCAN's do, so it probably exaggerates differences between layers. The slab's free faces can set its gap. The melt's height is fixed by an assumed volume for each oxide, which the added thickness mostly repeats.", "note": "This is one small glass. Its step scatters from glass to glass by 0.6 to 1.2 V, depending on the layer, so only the mean of many is a prediction. A state's shares are as the DFT code divides it among the atoms, and another division would give other shares.", "zero_of_the_shifts": "The blank only adds HfO₂ to HfO₂, which should shift nothing, yet its vacuum step lies 0.26 ± 0.05 V from that of the stack with no layer, for an unknown cause. So the zero of these shifts is unsure by about that much, and those from the blank were mostly more negative than the measured ones. This layer's mean shift is negative from the blank and positive from the stack with no layer, so the calculation doesn't show which way it moves a threshold.", "threshold_shift_of_all_cells_V": {"mean": -0.218, "standard_error": 0.081, "cells": 128, "mean_from_the_stack_with_no_layer": 0.046}, "r2SCAN": {"vacuum_step_hafnia_less_silica_eV": -0.859, "slab_gap_eV": 3.642, "highest_filled_state_shares": {"O": 0.95, "Si": 0.03, "Hf": 0.0, "Al": 0.01, "Sr": 0.01}, "lowest_empty_state_shares": {"O": 0.64, "Si": 0.31, "Hf": 0.01, "Al": 0.01, "Sr": 0.03}, "threshold_shift_V": -0.51, "largest_force_left_eV_per_angstrom": 0.484, "dopants": {"Al": {"effective_coordination_number": 4.24, "oxygen_bond_angstrom": 1.794, "share_of_its_oxygens_on_Si": 0.35, "share_of_its_oxygens_on_Hf": 0.6}, "Sr": {"effective_coordination_number": 5.73, "oxygen_bond_angstrom": 2.587, "share_of_its_oxygens_on_Si": 0.62, "share_of_its_oxygens_on_Hf": 0.15}}, "Si_O_Si_bridges": 43, "oxygens_on_one_Si": 10, "O_O_bonds": 0}, "structure_from_the_learned_potentials": {"cell_angstrom": [10.5, 10.5, 28.0], "elements": "O O Si O O O O Si Si O O Si O O O Si O O Si Si Si O O Si O O O Si O O Si Si O O O O O Si Si O O O Si Si O O Si O O Si O O O O O O O O O Si O Si Si O O O O Si Si O O Si Hf O O O Hf Hf O O O Hf O Hf O Hf Hf O O Hf Hf O O O O Hf O O O O Hf Hf O Hf Hf O O O O O O O O O Hf Hf Hf Hf O O O O O Hf O O Hf O O O O Hf O O O Hf Hf O O O Hf O O O Al O Sr O Al Al O O Al O Al Sr O O Al O O O O", "tags": "1000101110101100011011011111001100111011010100010001010111100101000010001122121211112122222221222112121221121122111212221221111111121222112212211111111111111111111", "positions_angstrom": [[10.194, 4.875, 11.238], [0.514, 7.755, 7.842], [7.578, 5.099, 5.88], [5.448, 2.96, 7.235], [9.851, 0.472, 14.044], [6.96, 9.418, 5.663], [9.624, 8.901, 12.709], [8.858, 5.612, 10.504], [2.645, 0.485, 9.357], [1.35, 4.02, 5.296], [2.19, 0.107, 13.206], [0.034, 3.964, 6.28], [1.075, 0.938, 9.834], [4.806, 0.021, 12.778], [3.249, 5.728, 5.526], [6.077, 6.374, 8.134], [7.47, 6.648, 5.307], [9.539, 6.188, 9.157], [10.076, 0.264, 9.87], [3.808, 7.034, 6.29], [6.297, 3.517, 10.506], [7.646, 4.564, 10.558], [5.039, 7.69, 5.462], [8.206, 7.284, 15.55], [3.909, 7.535, 11.163], [8.719, 0.794, 10.634], [7.065, 2.437, 9.545], [5.421, 7.104, 11.186], [6.71, 7.757, 7.567], [0.316, 5.029, 7.472], [7.221, 0.859, 9.528], [3.379, 0.678, 12.263], [4.504, 6.445, 7.664], [2.979, 3.756, 7.367], [6.185, 2.973, 12.042], [3.272, 0.054, 10.759], [8.618, 7.022, 11.287], [4.164, 3.02, 8.192], [9.819, 8.105, 11.373], [0.85, 3.096, 13.698], [4.05, 3.232, 5.044], [1.641, 5.862, 9.599], [5.555, 2.891, 5.628], [8.794, 9.785, 13.776], [9.461, 0.794, 8.474], [3.743, 1.508, 8.6], [9.966, 0.881, 6.945], [6.273, 0.135, 10.596], [0.534, 10.145, 6.632], [2.902, 4.169, 5.776], [2.411, 9.718, 8.372], [6.078, 6.545, 9.74], [6.595, 4.036, 5.116], [5.827, 5.948, 12.241], [0.008, 2.388, 6.668], [7.438, 10.381, 13.08], [6.276, 8.401, 11.828], [2.254, 5.296, 12.124], [10.106, 9.166, 10.153], [0.559, 6.25, 8.483], [9.084, 4.483, 5.715], [6.188, 9.973, 12.084], [1.488, 8.949, 7.286], [4.88, 3.727, 9.604], [8.576, 0.774, 6.135], [6.12, 1.372, 5.453], [6.996, 5.216, 7.416], [7.029, 0.372, 6.389], [1.115, 5.76, 11.142], [2.605, 8.134, 6.4], [6.599, 0.377, 8.014], [6.583, 7.89, 5.943], [1.373, 5.458, 17.471], [3.178, 9.052, 19.153], [6.426, 5.588, 22.948], [1.507, 0.34, 21.142], [4.098, 3.933, 18.78], [2.618, 9.087, 21.424], [5.918, 0.079, 17.697], [9.283, 3.839, 20.944], [5.721, 7.697, 18.017], [2.626, 3.788, 13.333], [0.582, 10.352, 18.116], [9.187, 3.794, 18.645], [3.983, 2.09, 22.913], [1.858, 9.04, 17.26], [0.031, 0.337, 22.53], [4.037, 0.341, 20.948], [9.232, 2.09, 22.904], [2.62, 2.09, 21.433], [7.868, 5.588, 21.421], [9.23, 5.593, 22.9], [6.427, 9.083, 22.949], [2.948, 2.011, 19.356], [1.174, 2.088, 22.956], [5.282, 0.334, 22.533], [4.034, 3.837, 20.949], [8.278, 7.182, 17.187], [1.456, 9.27, 15.372], [6.753, 3.836, 21.142], [4.081, 7.192, 18.86], [5.281, 7.335, 22.527], [2.977, 7.149, 17.048], [5.281, 3.836, 22.534], [7.869, 2.087, 21.426], [7.995, 5.631, 19.251], [2.7, 5.618, 19.222], [1.504, 3.838, 21.143], [5.343, 5.484, 19.318], [8.535, 9.088, 19.274], [9.281, 7.337, 20.937], [6.754, 0.336, 21.139], [10.446, 5.386, 18.934], [8.562, 0.942, 17.002], [6.757, 1.727, 16.96], [0.029, 3.838, 22.532], [4.353, 0.471, 18.758], [2.618, 5.59, 21.427], [1.173, 5.59, 22.95], [9.285, 0.342, 20.942], [5.266, 2.414, 18.296], [4.032, 7.335, 20.943], [6.426, 2.084, 22.953], [1.582, 1.851, 17.765], [7.984, 2.146, 19.275], [0.007, 2.216, 18.936], [9.251, 0.46, 18.764], [4.748, 5.11, 16.962], [4.234, 6.613, 14.389], [6.648, 6.869, 15.357], [8.521, 8.775, 15.014], [0.029, 7.337, 22.524], [0.547, 7.531, 17.76], [1.5, 7.338, 21.132], [3.984, 9.086, 22.899], [7.868, 9.087, 21.419], [6.529, 5.938, 17.714], [1.08, 1.61, 15.785], [6.752, 7.337, 21.131], [1.175, 9.085, 22.949], [9.391, 7.249, 18.853], [9.233, 9.088, 22.894], [3.982, 5.59, 22.904], [9.064, 6.015, 15.04], [0.133, 3.05, 15.309], [2.015, 5.237, 15.472], [2.72, 7.976, 13.122], [10.49, 3.912, 16.882], [3.627, 5.88, 15.807], [8.174, 4.491, 15.329], [6.769, 4.538, 14.277], [3.28, 2.277, 12.213], [5.835, 6.036, 13.97], [0.724, 7.291, 11.579], [5.816, 3.098, 13.861], [9.121, 2.586, 12.499], [7.687, 4.114, 17.056], [4.271, 3.773, 14.328], [1.051, 0.28, 14.574], [6.268, 1.944, 15.095], [3.011, 0.37, 17.293], [9.003, 3.121, 14.755], [2.471, 3.686, 17.575]]}, "structure_after_r2SCAN": {"cell_angstrom": [10.5, 10.5, 28.0], "elements": "O O Si O O O O Si Si O O Si O O O Si O O Si Si Si O O Si O O O Si O O Si Si O O O O O Si Si O O O Si Si O O Si O O Si O O O O O O O O O Si O Si Si O O O O Si Si O O Si Hf O O O Hf Hf O O O Hf O Hf O Hf Hf O O Hf Hf O O O O Hf O O O O Hf Hf O Hf Hf O O O O O O O O O Hf Hf Hf Hf O O O O O Hf O O Hf O O O O Hf O O O Hf Hf O O O Hf O O O Al O Sr O Al Al O O Al O Al Sr O O Al O O O O", "tags": "1000101110101100011011011111001100111011010100010001010111100101000010001122121211112122222221222112121221121122111212221221111111121222112212211111111111111111111", "positions_angstrom": [[10.122, 4.823, 11.184], [0.514, 7.755, 7.842], [7.578, 5.099, 5.88], [5.448, 2.96, 7.235], [9.733, 0.317, 14.112], [6.96, 9.418, 5.663], [9.627, 8.914, 12.621], [8.812, 5.591, 10.463], [2.636, 0.51, 9.381], [1.35, 4.02, 5.296], [2.09, 0.13, 13.115], [0.034, 3.964, 6.28], [1.043, 0.863, 9.848], [4.73, -0.198, 12.797], [3.249, 5.728, 5.526], [6.077, 6.374, 8.134], [7.47, 6.648, 5.307], [9.518, 6.189, 9.131], [10.032, 0.213, 9.86], [3.808, 7.034, 6.29], [6.232, 3.501, 10.427], [7.597, 4.534, 10.53], [5.039, 7.69, 5.462], [8.111, 6.992, 15.336], [3.837, 7.58, 10.994], [8.638, 0.704, 10.599], [7.029, 2.401, 9.51], [5.312, 7.056, 11.107], [6.71, 7.757, 7.567], [0.316, 5.029, 7.472], [7.161, 0.814, 9.546], [3.426, 0.72, 12.436], [4.504, 6.445, 7.664], [2.979, 3.756, 7.367], [6.032, 2.827, 11.871], [3.298, 0.446, 10.837], [8.588, 6.988, 11.264], [4.164, 3.02, 8.192], [9.809, 8.051, 11.326], [0.642, 3.075, 13.576], [4.05, 3.232, 5.044], [1.612, 5.81, 9.606], [5.555, 2.891, 5.628], [8.699, 9.658, 13.713], [9.461, 0.794, 8.474], [3.743, 1.508, 8.6], [9.966, 0.881, 6.945], [6.192, 0.071, 10.588], [0.534, 10.145, 6.632], [2.902, 4.169, 5.776], [2.411, 9.718, 8.372], [6.084, 6.52, 9.718], [6.595, 4.036, 5.116], [5.574, 5.817, 12.088], [0.008, 2.388, 6.668], [7.368, 10.298, 13.015], [6.227, 8.278, 11.792], [2.155, 5.093, 12.111], [10.086, 9.107, 10.098], [0.559, 6.25, 8.483], [9.084, 4.483, 5.715], [6.119, 9.844, 12.05], [1.488, 8.949, 7.286], [4.841, 3.774, 9.545], [8.576, 0.774, 6.135], [6.12, 1.372, 5.453], [6.996, 5.216, 7.416], [7.029, 0.372, 6.389], [1.057, 5.67, 11.134], [2.605, 8.134, 6.4], [6.599, 0.377, 8.014], [6.583, 7.89, 5.943], [1.274, 5.327, 17.302], [3.073, 8.903, 18.924], [6.313, 5.446, 22.727], [1.394, 0.198, 20.921], [3.994, 3.808, 18.58], [2.505, 8.945, 21.203], [5.787, -0.046, 17.48], [9.17, 3.696, 20.722], [5.635, 7.567, 17.815], [2.408, 3.882, 13.6], [0.452, 10.237, 17.862], [9.065, 3.651, 18.431], [3.87, 1.948, 22.691], [1.765, 8.913, 17.095], [-0.082, 0.195, 22.308], [3.924, 0.199, 20.727], [9.119, 1.948, 22.682], [2.508, 1.948, 21.212], [7.755, 5.445, 21.199], [9.118, 5.451, 22.678], [6.314, 8.941, 22.727], [2.828, 1.893, 19.139], [1.062, 1.946, 22.735], [5.169, 0.192, 22.312], [3.921, 3.695, 20.728], [8.214, 6.993, 16.966], [1.401, 9.11, 15.186], [6.64, 3.693, 20.92], [3.998, 7.026, 18.635], [5.168, 7.193, 22.305], [2.823, 7.01, 16.865], [5.168, 3.694, 22.313], [7.756, 1.945, 21.204], [7.908, 5.49, 19.038], [2.577, 5.469, 19.016], [1.391, 3.696, 20.921], [5.253, 5.34, 19.147], [8.423, 8.942, 19.043], [9.168, 7.195, 20.716], [6.641, 0.194, 20.917], [10.357, 5.24, 18.716], [8.401, 0.757, 16.773], [6.61, 1.616, 16.751], [-0.084, 3.696, 22.31], [4.236, 0.345, 18.543], [2.505, 5.448, 21.205], [1.06, 5.448, 22.729], [9.172, 0.2, 20.72], [5.145, 2.282, 18.091], [3.919, 7.193, 20.721], [6.313, 1.942, 22.731], [1.469, 1.737, 17.58], [7.861, 2.01, 19.038], [-0.122, 2.074, 18.731], [9.125, 0.319, 18.527], [4.58, 5.073, 16.851], [4.23, 6.87, 14.348], [6.589, 6.368, 15.26], [8.308, 8.496, 14.776], [-0.084, 7.195, 22.302], [0.446, 7.409, 17.588], [1.387, 7.196, 20.91], [3.871, 8.944, 22.677], [7.755, 8.944, 21.197], [6.443, 5.799, 17.519], [1.04, 1.514, 15.59], [6.639, 7.195, 20.91], [1.062, 8.942, 22.727], [9.286, 7.113, 18.646], [9.12, 8.946, 22.672], [3.869, 5.448, 22.682], [9.005, 5.755, 14.822], [-0.113, 2.787, 15.156], [1.998, 5.124, 15.203], [2.732, 8.077, 13.026], [10.387, 3.745, 16.678], [3.599, 5.868, 15.588], [7.959, 4.3, 15.106], [6.752, 4.262, 13.85], [3.644, 2.25, 12.976], [5.556, 5.691, 13.827], [0.695, 7.209, 11.571], [5.436, 2.981, 13.63], [8.716, 2.654, 12.392], [7.514, 3.95, 16.853], [4.335, 4.338, 14.233], [0.955, 0.136, 14.471], [5.885, 1.933, 14.978], [2.894, 0.249, 17.091], [8.755, 2.836, 14.698], [2.38, 3.567, 17.329]]}, "run_times": ["melt and quench of 2 cells with the learned potential PET-MAD, 64 runs (163 atoms): 3,071 to 5,896 s each on 4 vCPUs (AMD EPYC, Intel Xeon).", "r²SCAN relaxation, 128 runs (163 atoms): 116 to 960 s each on 16 vCPUs (AMD EPYC, Intel Xeon).", "HSE06 single point, 4 runs (163 atoms): 497 to 855 s each on 16 vCPUs (AMD EPYC, Intel Xeon)."]}